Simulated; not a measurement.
{"defect": "a vacancy of N", "place": "0.9 Å into the GaN from interface 2, the N face, (000-1), of GaN against Al₀.₅Ga₀.₅N", "stack": "Al₀.₅Ga₀.₅N on GaN(0001)", "series": ["the N vacancy in a stack of Al₀.₅Ga₀.₅N on GaN(0001), by its depth at interface 2, the N face, (000-1), of GaN against Al₀.₅Ga₀.₅N"], "model": "The clean cell has 320 atoms and is 12.7 × 11.0 Å in the plane. It repeats 13 Å of GaN and 13 Å of Al₀.₅Ga₀.₅N, with no vacuum. The cell is a coherent (0001) superlattice of 13 Å of GaN and 13 Å of Al₀.₅Ga₀.₅N, with GaN's r²SCAN lattice constant in the plane (a = 3.184 Å). The Al₀.₅Ga₀.₅N is stretched by 1.3%. An alloy is ordered, so that each site's four neighbours have their sublattice's mean composition, and its band edges differ somewhat from a random one's. The stack has no carriers to screen its interfaces' polarisation charges, so each layer has a field, and there is no electron gas. It was built from the ideal lattices, and r²SCAN relaxed its atoms and its period.", "method": "Plane-wave PAW DFT in our DFT code, with waves that fade out about a cutoff of 510 eV and end at 561, the one k-point (¼, ¼, ¼) and 0.01 eV of Gaussian smearing. The meta-GGA r²SCAN and the screened hybrid HSE06 each relaxed all the atoms, at a fixed lattice. The learned potential PET-MAD, which knows no charge, relaxed 86 starts near this site and proposed 30 forms. Rough neutral single points, and then the relaxed states' orbitals, suggested which charges could be stable with the Fermi level between about -0.3 and 3.8 eV on HSE06's scale below. No charge past ±4 was tried, nor past ±2 in a cell that differs from the clean one only by an O atom or an added H. r²SCAN relaxed the likeliest forms, and some that were built by rule, with the charge +3, +2, +1, 0, −1, −2, −3 or −4. In each charge that it held, it also relaxed any new form among the lowest two that another learned potential found from those forms and 32 or more distortions. That search had two rounds, whose starts and forms are counted together, repeats included. The second had more and other distortions, and handed up to twice as many forms to r²SCAN. HSE06 relaxed the lowest of them and further starts, with the charge +3, +2, +1, 0, −1 or −2. Each charge's lowest state was then solved again, in every functional, with a free spin and a search for lower electronic states. A charge counts only if it stays at the defect. Its periodic images are removed by this study's own solution of Komsa and Pasquarello's model, with a Gaussian charge and a fitted dipole between layers of calculated permittivity, lined up at the far atoms. As a check, HSE06 relaxed each state again in a cell of twice the area, without that search. A layer's band edges are calculated apart, in the same functional on a k-mesh, and lined up by the potential at its inner atoms. They are the bulk material's, and lack a thin layer's confinement, though a monolayer's are those of the lone sheet. A crystal's have r²SCAN's shift from spin–orbit coupling, which nothing else has, and a glass's lie in the tails of its bands. No energy has vibrations or temperature.", "known_errors": "Against 10 measured levels of dangling bonds at Si and SiC under SiO₂, HSE06 was 0.58 eV off on average (28% of the gap). That failed our check, as it did no better between like cases than predicting no change. On Si its +1/0 levels were on average 0.31 eV too low (28%), and its 0/−1 levels 0.13 eV too high (12%). On SiC those of a C adatom over a second-layer C, which may not be the measured centre, were 2.01 eV too high (62%). Against 46 measured levels of main-group defects in bulk crystals, placed in the middle of such stacks' channels, HSE06 gave a value for 43, and was 0.13 eV off on average (7% of the gap). That missed our marks, but beat predicting no change between like cases. Against 24 measured levels of transition metals placed likewise, HSE06 was 0.18 eV off on average (13% of the gap). That passed our check. Against 7 measured valence offsets of heterojunctions, HSE06 was 0.12 eV off on average (23% of their size). That missed our marks, but beat predicting no change between like cases. HSE06's isotropic hyperfine couplings were a median of 22% from 9 measured ones. That missed our marks, but beat predicting no change between like cases. A 4×4 k-mesh moved r²SCAN's formation energies of seven defects by up to 0.03 eV (about 1%) in a stack on Si that is 12 Å wide, and a Si vacancy's by 0.18 eV (about 5%) in one of 11 Å. The search for forms had one round unless the method says two, and it can miss a lower one, above all in a glass. After one round, a harder search put some charge over 0.1 eV lower in r²SCAN in 18 of 70 random defects, by 0.55 eV on average (19% of those formation energies) and up to 1.3. After two, a third round did so in 8 of 50 others, by 0.47 eV on average (23% of those formation energies) and up to 1.0. A state with fewer than two unpaired electrons had our DFT code's light search for lower electronic states, and its standard one lowered none of 180 such states. In 139 defects, VASP's r²SCAN levels on the same structures differed by 0.02 eV on average (0.8% of the first layer's HSE06 gap).", "notes": ["At a level outside the gap of GaN, one of the two charges would in time give its carrier to those bands. It stays at the defect here, since this thin cell's gap is wider or its own atoms hold it."], "conventions": "Edges, levels and orbitals count from each functional's own valence edge of GaN, where that layer comes nearest to the defect. A formation energy has the Fermi level there, and exchanges atoms with N₂ molecules. Atoms keep their numbers in the clean stack. The near atoms' places count from the defect's centre, with z across the layers. Each is at its periodic image nearest that, so a bond may cross the cell's edge. An IAO charge is an atom's charge in our DFT code's intrinsic atomic orbitals. A distortion includes any shift of whole layers against each other, which so small a cell can exaggerate.", "the_site_in_the_clean_stack_in_HSE06": {"atoms": [{"atom": "N1", "bonds_angstrom": ["Al 1.899", "Ga 1.948", "Ga 1.949", "Ga 1.949"], "bond_angles_degrees": [109.1, 109.1, 109.5, 109.6, 109.6, 110.0], "iao_charge": -0.91}], "distances_between_its_neighbours_angstrom": [3.14, 3.14, 3.15, 3.17, 3.17, 3.18]}, "band_edges_eV": {"HSE06": {"GaN": {"valence": 0.0, "conduction": 3.21}, "Al₀.₅Ga₀.₅N": {"valence": -0.32, "conduction": 3.82}}, "HISS": {"GaN": {"valence": 0.0, "conduction": 4.06}, "Al₀.₅Ga₀.₅N": {"valence": -0.37, "conduction": 4.69}}, "TASK": {"GaN": {"valence": 0.0, "conduction": 3.11}, "Al₀.₅Ga₀.₅N": {"valence": -0.34, "conduction": 3.83}}, "r²SCAN": {"GaN": {"valence": 0.0, "conduction": 2.36}, "Al₀.₅Ga₀.₅N": {"valence": -0.32, "conduction": 3.04}}, "G₀W₀ from HSE06, in the bulk crystal, on HSE06's scale, with no like correction to the defect's levels": {"known_error": "G₀W₀'s edges aren't shown to be better than the hybrids'. It has no vertex terms or vibrations, its gap of Si is 1.41 eV, or 26% over the 1.12 measured at room temperature, and a start from r²SCAN made seven crystals' gaps 6 to 15% narrower.", "GaN": {"valence": -0.8, "conduction": 3.11}, "Al₀.₅Ga₀.₅N": {"valence": -1.19, "conduction": 3.8}}}, "lowest held charges as the Fermi level rises through the gap of GaN": {"HSE06": ["+3", "+1", "0"], "HISS": ["+3", "+1", "0", "−1"], "TASK": ["+3", "+1", "0", "−1"], "r²SCAN": ["+1"]}, "charge_transition_levels": [{"charges": "+3/+2", "eV": {"HSE06": 0.64, "HISS": 1.04, "TASK": 0.19, "r²SCAN": 0.05}, "against GaN": {"in the gap": ["HSE06", "HISS", "TASK", "r²SCAN"]}, "in_HSE06": {"both_charges_can_be_the_lowest": false, "mass_weighted_distortion_angstrom_root_u": 3.9, "note": "The two charges differ in their bonds, so the distortion and any relaxation energy include that rebonding, which may have a barrier.", "from the edges of GaN, eV": {"over_valence": 0.64, "under_conduction": 2.57}, "from the edges of Al₀.₅Ga₀.₅N, eV": {"over_valence": 0.97, "under_conduction": 3.18}, "at the fixed atoms of charge +3": {"vertical_level_eV": 1.63, "relaxation_energy_eV": 0.99}, "at the fixed atoms of charge +2": {"vertical_level_eV": -0.33, "relaxation_energy_eV": 0.97}, "eV in a cell of twice the area": 0.6}}, {"charges": "+3/+1", "eV": {"HSE06": 0.54, "HISS": 0.95, "TASK": 0.05, "r²SCAN": -0.02}, "against GaN": {"in the gap": ["HSE06", "HISS", "TASK"], "under the valence edge": ["r²SCAN"]}, "in_HSE06": {"both_charges_can_be_the_lowest": true, "mass_weighted_distortion_angstrom_root_u": 7.4, "note": "The two charges differ in their bonds, so the distortion and any relaxation energy include that rebonding, which may have a barrier.", "from the edges of GaN, eV": {"over_valence": 0.54, "under_conduction": 2.67}, "from the edges of Al₀.₅Ga₀.₅N, eV": {"over_valence": 0.87, "under_conduction": 3.28}, "eV in a cell of twice the area": 0.51}}, {"charges": "+2/+1", "eV": {"HSE06": 0.44, "HISS": 0.87, "TASK": -0.09, "r²SCAN": -0.08}, "against GaN": {"in the gap": ["HSE06", "HISS"], "under the valence edge": ["TASK", "r²SCAN"]}, "in_HSE06": {"both_charges_can_be_the_lowest": false, "mass_weighted_distortion_angstrom_root_u": 3.5, "from the edges of GaN, eV": {"over_valence": 0.44, "under_conduction": 2.77}, "from the edges of Al₀.₅Ga₀.₅N, eV": {"over_valence": 0.77, "under_conduction": 3.38}, "at the fixed atoms of charge +2": {"vertical_level_eV": 1.47, "relaxation_energy_eV": 1.02}, "at the fixed atoms of charge +1": {"vertical_level_eV": -0.43, "relaxation_energy_eV": 0.87}, "eV in a cell of twice the area": 0.41}}, {"charges": "+1/0", "eV": {"HSE06": 3.2, "HISS": 3.68, "TASK": 2.8, "r²SCAN": 2.54}, "against GaN": {"in the gap": ["HSE06", "HISS", "TASK"], "over the conduction edge": ["r²SCAN"]}, "in_HSE06": {"both_charges_can_be_the_lowest": true, "mass_weighted_distortion_angstrom_root_u": 2.9, "from the edges of GaN, eV": {"over_valence": 3.2, "under_conduction": 0.01}, "from the edges of Al₀.₅Ga₀.₅N, eV": {"over_valence": 3.52, "under_conduction": 0.62}, "at the fixed atoms of charge 0": {"vertical_level_eV": 2.38, "relaxation_energy_eV": 0.82}, "eV in a cell of twice the area": 3.2}}, {"charges": "0/−1", "eV": {"HSE06": 3.35, "HISS": 3.85, "TASK": 2.96, "r²SCAN": 2.8}, "against GaN": {"over the conduction edge": ["HSE06", "r²SCAN"], "in the gap": ["HISS", "TASK"]}, "in_HSE06": {"both_charges_can_be_the_lowest": true, "mass_weighted_distortion_angstrom_root_u": 2.8, "from the edges of GaN, eV": {"over_valence": 3.35, "under_conduction": -0.14}, "from the edges of Al₀.₅Ga₀.₅N, eV": {"over_valence": 3.68, "under_conduction": 0.47}, "at the fixed atoms of charge −1": {"vertical_level_eV": 2.58, "relaxation_energy_eV": 0.78}, "eV in a cell of twice the area": 3.36}}], "U = E(q+1) + E(q−1) − 2E(q), in eV, by q": {"+2": {"HSE06": -0.2, "HISS": -0.16, "TASK": -0.28, "r²SCAN": -0.14}, "+1": {"HSE06": 2.75, "HISS": 2.81, "TASK": 2.89, "r²SCAN": 2.62}, "0": {"HSE06": 0.16, "HISS": 0.17, "TASK": 0.17, "r²SCAN": 0.26}}, "charge_states": [{"charge": "+3", "formation_energy_eV": {"HSE06": 0.34, "HISS": -0.46, "r²SCAN": 2.23}, "in_HSE06": {"net_spin_moment_mu_B": 0, "atoms": [{"atom": "Al305", "bonds_angstrom": {"N293": 1.842, "N301": 1.847, "N297": 1.847, "N257": 2.219}, "bond_angles_degrees": [92.0, 95.7, 95.7, 118.5, 118.5, 121.2], "iao_charge": 1.1, "iao_charge_in_the_clean_stack": 1.08}, {"atom": "Ga21", "bonds_angstrom": {"N9": 1.858, "N15": 1.86, "N37": 1.868}, "bond_angles_degrees": [117.9, 118.0, 119.3], "iao_charge": 0.89, "iao_charge_in_the_clean_stack": 0.85}, {"atom": "Ga29", "bonds_angstrom": {"N10": 1.86, "N7": 1.864, "N45": 1.872}, "bond_angles_degrees": [117.3, 118.8, 119.1], "iao_charge": 0.89, "iao_charge_in_the_clean_stack": 0.85}, {"atom": "Ga25", "bonds_angstrom": {"N14": 1.861, "N5": 1.863, "N41": 1.872}, "bond_angles_degrees": [117.3, 118.9, 119.0], "iao_charge": 0.89, "iao_charge_in_the_clean_stack": 0.85}], "distances_across_the_defect_angstrom": {"Ga21–Ga29": 3.86, "Ga21–Ga25": 3.86, "Ga29–Ga25": 3.88, "Al305–Ga29": 4.12, "Al305–Ga25": 4.12, "Al305–Ga21": 4.13}, "new_bonds_angstrom": {"N257–Al305": 2.22}, "largest_move_of_a_host_atom_angstrom": {"within 5 Å": 0.78, "beyond": 0.04}, "localised_orbitals": [{"eV": 1.52, "spin": "both", "filling": 0.0, "share_on_the_near_atoms": 0.85, "largest_shares": {"Ga21": 0.17, "Ga29": 0.17, "Ga25": 0.17, "Al305": 0.04}}, {"eV": 3.84, "spin": "both", "filling": 0.0, "share_on_the_near_atoms": 0.56, "largest_shares": {"Ga29": 0.18, "Ga25": 0.07, "Ga21": 0.05, "N7": 0.04}}, {"eV": 3.95, "spin": "both", "filling": 0.0, "share_on_the_near_atoms": 0.59, "largest_shares": {"Ga25": 0.15, "Ga21": 0.14, "N14": 0.04, "N15": 0.04}}], "included_correction_for_periodic_images_eV": 0.81, "near_atoms_angstrom": {"Ga21": [-1.93, -1.11, 0.8], "Ga25": [0.0, 2.23, 0.78], "Ga29": [1.93, -1.12, 0.78], "Al305": [0.0, 0.0, -2.68], "N301": [1.58, -0.95, -2.51], "N297": [-0.03, 1.84, -2.51], "N293": [-1.59, -0.92, -2.59], "N9": [-3.18, 0.01, 0.02], "N15": [-1.58, -2.77, 0.02], "N5": [-1.6, 2.76, -0.02], "N7": [1.59, -2.77, -0.02], "N10": [3.19, 0.01, 0.02], "N14": [1.61, 2.76, 0.02], "N45": [1.6, -0.92, 2.62], "N41": [0.0, 1.84, 2.62], "N37": [-1.59, -0.92, 2.63], "Ga49": [0.0, 0.0, 3.26], "N257": [-0.03, -0.02, -4.9]}}, "change of HSE06's formation energy in a cell of twice the area, eV": 0.08}, {"charge": "+2", "formation_energy_eV": {"HSE06": 0.98, "HISS": 0.58, "r²SCAN": 2.28}, "in_HSE06": {"net_spin_moment_mu_B": 1, "atoms": [{"atom": "Al305", "bonds_angstrom": {"N293": 1.834, "N301": 1.838, "N297": 1.839}, "bond_angles_degrees": [118.6, 118.6, 121.7], "iao_charge": 1.08, "iao_charge_in_the_clean_stack": 1.08}, {"atom": "Ga21", "bonds_angstrom": {"N9": 1.893, "N15": 1.894, "N37": 1.899}, "bond_angles_degrees": [114.0, 114.1, 114.6], "iao_charge": 0.77, "iao_charge_in_the_clean_stack": 0.85}, {"atom": "Ga29", "bonds_angstrom": {"N10": 1.894, "N7": 1.898, "N45": 1.903}, "bond_angles_degrees": [113.6, 114.6, 115.1], "iao_charge": 0.77, "iao_charge_in_the_clean_stack": 0.85}, {"atom": "Ga25", "bonds_angstrom": {"N14": 1.895, "N5": 1.898, "N41": 1.903}, "bond_angles_degrees": [113.6, 114.4, 115.2], "iao_charge": 0.77, "iao_charge_in_the_clean_stack": 0.85}], "distances_across_the_defect_angstrom": {"Ga21–Ga25": 3.48, "Ga21–Ga29": 3.48, "Ga29–Ga25": 3.5, "Al305–Ga25": 3.72, "Al305–Ga29": 3.72, "Al305–Ga21": 3.73}, "largest_move_of_a_host_atom_angstrom": {"within 5 Å": 0.5, "beyond": 0.03}, "hirshfeld_spins": {"Ga21": 0.17, "Ga25": 0.16, "Ga29": 0.16, "Al305": 0.07}, "hyperfine_couplings_MHz": [{"atom": "Ga21", "isotope": "Ga-69", "isotropic": 100.3, "principal_values": [66.9, 67.0, 167.0]}, {"atom": "Ga25", "isotope": "Ga-69", "isotropic": 97.3, "principal_values": [65.0, 65.2, 161.8]}, {"atom": "Ga29", "isotope": "Ga-69", "isotropic": 96.1, "principal_values": [63.9, 64.0, 160.4]}, {"atom": "Al305", "isotope": "Al-27", "isotropic": -6.0, "principal_values": [-8.6, -8.6, -0.7]}], "localised_orbitals": [{"eV": -0.13, "spin": "up", "filling": 1.0, "share_on_the_near_atoms": 0.82, "largest_shares": {"Ga21": 0.15, "Ga25": 0.14, "Ga29": 0.14, "Al305": 0.06}}, {"eV": 1.3, "spin": "down", "filling": 0.0, "share_on_the_near_atoms": 0.85, "largest_shares": {"Ga21": 0.16, "Ga25": 0.16, "Ga29": 0.16, "Al305": 0.06}}, {"eV": 3.37, "spin": "up", "filling": 0.0, "share_on_the_near_atoms": 0.42, "largest_shares": {"Ga21": 0.12, "Ga25": 0.09, "N15": 0.03, "N14": 0.03}}, {"eV": 3.53, "spin": "up", "filling": 0.0, "share_on_the_near_atoms": 0.76, "largest_shares": {"Ga29": 0.26, "Ga25": 0.13, "Ga21": 0.07, "N7": 0.06}}], "included_correction_for_periodic_images_eV": 0.37, "near_atoms_angstrom": {"Ga21": [-1.74, -1.0, 0.74], "Ga25": [-0.01, 2.01, 0.73], "Ga29": [1.74, -1.01, 0.72], "Al305": [0.0, 0.0, -2.4], "N301": [1.58, -0.94, -2.5], "N297": [-0.03, 1.84, -2.5], "N293": [-1.58, -0.91, -2.57], "N9": [-3.17, 0.01, 0.03], "N15": [-1.58, -2.75, 0.03], "N5": [-1.59, 2.75, -0.01], "N7": [1.58, -2.75, -0.01], "N10": [3.18, 0.01, 0.03], "N14": [1.6, 2.75, 0.03], "N45": [1.59, -0.92, 2.62], "N41": [0.0, 1.84, 2.62], "N37": [-1.59, -0.92, 2.63], "Ga49": [0.0, 0.0, 3.27]}}, "change of HSE06's formation energy in a cell of twice the area, eV": 0.04}, {"charge": "+1", "formation_energy_eV": {"HSE06": 1.43, "HISS": 1.45, "r²SCAN": 2.2}, "in_HSE06": {"net_spin_moment_mu_B": 0, "atoms": [{"atom": "Al305", "bonds_angstrom": {"N293": 1.854, "N301": 1.859, "N297": 1.859}, "bond_angles_degrees": [114.5, 114.5, 117.9], "iao_charge": 1.01, "iao_charge_in_the_clean_stack": 1.08}, {"atom": "Ga21", "bonds_angstrom": {"N9": 1.934, "N15": 1.934, "N37": 1.938}, "bond_angles_degrees": [109.3, 109.3, 109.7], "iao_charge": 0.67, "iao_charge_in_the_clean_stack": 0.85}, {"atom": "Ga29", "bonds_angstrom": {"N10": 1.933, "N7": 1.937, "N45": 1.94}, "bond_angles_degrees": [109.0, 109.8, 110.6], "iao_charge": 0.68, "iao_charge_in_the_clean_stack": 0.85}, {"atom": "Ga25", "bonds_angstrom": {"N14": 1.934, "N5": 1.938, "N41": 1.941}, "bond_angles_degrees": [108.9, 109.7, 110.5], "iao_charge": 0.67, "iao_charge_in_the_clean_stack": 0.85}], "distances_across_the_defect_angstrom": {"Ga21–Ga25": 3.16, "Ga21–Ga29": 3.16, "Ga29–Ga25": 3.18, "Al305–Ga25": 3.32, "Al305–Ga21": 3.32, "Al305–Ga29": 3.32}, "largest_move_of_a_host_atom_angstrom": {"within 5 Å": 0.2, "beyond": 0.02}, "localised_orbitals": [{"eV": -0.22, "spin": "both", "filling": 1.0, "share_on_the_near_atoms": 0.77, "largest_shares": {"Ga21": 0.12, "Ga25": 0.12, "Ga29": 0.12, "Al305": 0.07}}, {"eV": 3.58, "spin": "both", "filling": 0.0, "share_on_the_near_atoms": 0.42, "largest_shares": {"Ga21": 0.11, "Ga25": 0.09, "Ga29": 0.04, "N14": 0.03}}, {"eV": 3.72, "spin": "both", "filling": 0.0, "share_on_the_near_atoms": 0.76, "largest_shares": {"Ga29": 0.23, "Ga25": 0.14, "Ga21": 0.08, "N7": 0.05}}, {"eV": 3.83, "spin": "both", "filling": 0.0, "share_on_the_near_atoms": 0.37, "largest_shares": {"Ga21": 0.1, "Ga25": 0.06, "Al305": 0.04, "Ga29": 0.03}}], "included_correction_for_periodic_images_eV": 0.1, "near_atoms_angstrom": {"Ga21": [-1.58, -0.91, 0.68], "Ga25": [-0.01, 1.83, 0.67], "Ga29": [1.59, -0.92, 0.67], "Al305": [0.0, 0.0, -2.1], "N301": [1.56, -0.94, -2.48], "N297": [-0.03, 1.82, -2.48], "N293": [-1.56, -0.9, -2.54], "N15": [-1.57, -2.73, 0.04], "N9": [-3.16, 0.0, 0.04], "N5": [-1.58, 2.73, -0.01], "N7": [1.58, -2.74, -0.01], "N14": [1.58, 2.74, 0.04], "N10": [3.16, 0.0, 0.04], "N41": [0.0, 1.83, 2.61], "N45": [1.58, -0.92, 2.61], "N37": [-1.58, -0.91, 2.62], "Ga49": [0.0, 0.0, 3.27]}}, "change of HSE06's formation energy in a cell of twice the area, eV": 0.01}, {"charge": "0", "formation_energy_eV": {"HSE06": 4.62, "HISS": 5.13, "r²SCAN": 4.74}, "in_HSE06": {"net_spin_moment_mu_B": 1, "atoms": [{"atom": "Al305", "bonds_angstrom": {"N293": 1.88, "N301": 1.896, "N297": 1.898}, "bond_angles_degrees": [111.0, 112.3, 112.3], "iao_charge": 0.94, "iao_charge_in_the_clean_stack": 1.08}, {"atom": "Ga21", "bonds_angstrom": {"N15": 1.956, "N9": 1.956, "N37": 2.006}, "bond_angles_degrees": [105.1, 105.7, 110.4], "iao_charge": 0.55, "iao_charge_in_the_clean_stack": 0.85}, {"atom": "Ga29", "bonds_angstrom": {"N10": 1.953, "N45": 1.967, "N7": 2.008}, "bond_angles_degrees": [104.9, 106.0, 109.5], "iao_charge": 0.6, "iao_charge_in_the_clean_stack": 0.85}, {"atom": "Ga25", "bonds_angstrom": {"N14": 1.952, "N41": 1.966, "N5": 2.005}, "bond_angles_degrees": [105.1, 106.2, 110.1], "iao_charge": 0.6, "iao_charge_in_the_clean_stack": 0.85}], "distances_across_the_defect_angstrom": {"Ga29–Ga25": 2.9, "Al305–Ga21": 3.03, "Ga21–Ga29": 3.11, "Ga21–Ga25": 3.15, "Al305–Ga29": 3.16, "Al305–Ga25": 3.18}, "largest_move_of_a_host_atom_angstrom": {"within 5 Å": 0.16, "beyond": 0.04}, "hirshfeld_spins": {"Ga21": 0.2, "Ga25": 0.14, "Ga29": 0.12, "Al305": 0.09}, "hyperfine_couplings_MHz": [{"atom": "Ga21", "isotope": "Ga-69", "isotropic": 1447.8, "principal_values": [1395.6, 1399.0, 1548.8]}, {"atom": "Ga25", "isotope": "Ga-69", "isotropic": 765.4, "principal_values": [732.4, 734.0, 829.9]}, {"atom": "Ga29", "isotope": "Ga-69", "isotropic": 536.5, "principal_values": [507.8, 510.4, 591.3]}, {"atom": "Al305", "isotope": "Al-27", "isotropic": 66.7, "principal_values": [59.1, 60.5, 80.5]}], "localised_orbitals": [{"eV": -0.28, "spin": "up", "filling": 1.0, "share_on_the_near_atoms": 0.46, "largest_shares": {"Ga29": 0.06, "Ga21": 0.06, "Ga25": 0.05, "Al305": 0.05}}, {"eV": 0.02, "spin": "down", "filling": 1.0, "share_on_the_near_atoms": 0.76, "largest_shares": {"Ga29": 0.12, "Ga25": 0.12, "Ga21": 0.1, "Al305": 0.09}}, {"eV": 2.64, "spin": "up", "filling": 1.0, "share_on_the_near_atoms": 0.84, "largest_shares": {"Ga21": 0.2, "Ga25": 0.14, "Ga29": 0.12, "Al305": 0.09}}, {"eV": 4.02, "spin": "down", "filling": 0.0, "share_on_the_near_atoms": 0.46, "largest_shares": {"Ga21": 0.12, "Ga29": 0.07, "Ga25": 0.07, "Al305": 0.04}}, {"eV": 4.18, "spin": "up", "filling": 0.0, "share_on_the_near_atoms": 0.62, "largest_shares": {"Ga29": 0.15, "Ga25": 0.13, "Ga21": 0.06, "Al305": 0.05}}, {"eV": 4.27, "spin": "up", "filling": 0.0, "share_on_the_near_atoms": 0.42, "largest_shares": {"Al305": 0.09, "Ga25": 0.06, "Ga21": 0.06, "Ga29": 0.05}}], "included_correction_for_periodic_images_eV": 0.0, "near_atoms_angstrom": {"Ga29": [1.56, -0.77, 0.67], "Ga21": [-1.55, -0.91, 0.55], "Ga25": [0.12, 1.75, 0.68], "Al305": [-0.07, -0.04, -1.94], "N297": [-0.03, 1.78, -2.45], "N301": [1.53, -0.92, -2.45], "N7": [1.56, -2.67, 0.02], "N5": [-1.52, 2.69, 0.02], "N37": [-1.57, -0.91, 2.56], "N293": [-1.6, -0.93, -2.58], "N9": [-3.2, 0.0, 0.03], "N45": [1.6, -0.91, 2.63], "N41": [0.01, 1.85, 2.64], "N15": [-1.61, -2.79, 0.03], "N10": [3.23, 0.03, 0.04], "N14": [1.64, 2.8, 0.04], "Ga49": [0.01, 0.01, 3.26]}}, "change of HSE06's formation energy in a cell of twice the area, eV": 0.01}, {"charge": "−1", "formation_energy_eV": {"HSE06": 7.98, "HISS": 8.99, "r²SCAN": 7.53}, "in_HSE06": {"net_spin_moment_mu_B": 0, "atoms": [{"atom": "Al305", "bonds_angstrom": {"N293": 1.904, "N301": 1.944, "N297": 1.95, "Ga21": 2.719}, "bond_angles_degrees": [80.2, 104.6, 110.8, 110.9, 123.3, 123.5], "iao_charge": 0.83, "iao_charge_in_the_clean_stack": 1.08}, {"atom": "Ga21", "bonds_angstrom": {"N9": 1.984, "N15": 1.985, "N37": 2.115, "Al305": 2.719}, "bond_angles_degrees": [98.4, 99.1, 100.0, 100.6, 109.5, 146.7], "iao_charge": 0.45, "iao_charge_in_the_clean_stack": 0.85}, {"atom": "Ga29", "bonds_angstrom": {"N10": 1.969, "N45": 1.99, "N7": 2.096, "Ga25": 2.662}, "bond_angles_degrees": [97.8, 97.9, 100.6, 102.2, 110.3, 145.9], "iao_charge": 0.54, "iao_charge_in_the_clean_stack": 0.85}, {"atom": "Ga25", "bonds_angstrom": {"N14": 1.972, "N41": 1.989, "N5": 2.086, "Ga29": 2.662}, "bond_angles_degrees": [97.7, 98.5, 101.1, 102.5, 110.9, 144.4], "iao_charge": 0.53, "iao_charge_in_the_clean_stack": 0.85}], "distances_across_the_defect_angstrom": {"Ga29–Ga25": 2.66, "Al305–Ga21": 2.72, "Ga21–Ga29": 3.06, "Ga21–Ga25": 3.11, "Al305–Ga29": 3.12, "Al305–Ga25": 3.15}, "new_bonds_angstrom": {"Ga21–Al305": 2.72, "Ga25–Ga29": 2.66}, "largest_move_of_a_host_atom_angstrom": {"within 5 Å": 0.3, "beyond": 0.07}, "localised_orbitals": [{"eV": 0.08, "spin": "both", "filling": 1.0, "share_on_the_near_atoms": 0.63, "largest_shares": {"Ga21": 0.08, "Ga25": 0.08, "Ga29": 0.08, "Al305": 0.07}}, {"eV": 2.81, "spin": "both", "filling": 1.0, "share_on_the_near_atoms": 0.85, "largest_shares": {"Ga21": 0.18, "Ga25": 0.13, "Ga29": 0.12, "Al305": 0.12}}, {"eV": 4.78, "spin": "both", "filling": 0.0, "share_on_the_near_atoms": 0.59, "largest_shares": {"Ga29": 0.12, "Ga25": 0.12, "Ga21": 0.06, "N5": 0.05}}], "included_correction_for_periodic_images_eV": 0.08, "near_atoms_angstrom": {"Ga21": [-1.49, -0.88, 0.4], "Ga29": [1.55, -0.63, 0.71], "Ga25": [0.23, 1.69, 0.72], "Al305": [-0.16, -0.1, -1.84], "N297": [-0.04, 1.75, -2.43], "N301": [1.5, -0.92, -2.44], "N7": [1.56, -2.62, 0.04], "N5": [-1.48, 2.67, 0.04], "N37": [-1.54, -0.89, 2.51], "N9": [-3.23, -0.01, 0.02], "Ga49": [0.02, 0.01, 3.25], "N15": [-1.63, -2.82, 0.02], "N45": [1.63, -0.91, 2.68], "N293": [-1.66, -0.96, -2.64], "N10": [3.27, 0.04, 0.04], "N41": [0.03, 1.87, 2.69], "N14": [1.68, 2.84, 0.05]}}, "change of HSE06's formation energy in a cell of twice the area, eV": 0.02, "higher_forms_without_the_electronic_search": {"r²SCAN": [{"eV_higher": 0.03, "net_spin_moment_mu_B": 0, "new_bonds_angstrom": {"Ga21–Ga25": 2.63, "Ga29–Al305": 2.71}}]}}], "to_add_to_HSE06's_formation_energies_eV": {"with N from GaN that is in equilibrium with the element Ga": -1.12}, "charges_tried_and_not_held": {"HSE06": {"−2": "an electron lay in the stack's own empty states, wholly or in part"}, "r²SCAN": {"−2": "an electron lay in the stack's own empty states, wholly or in part", "−3": "an electron lay in the stack's own empty states, wholly or in part", "−4": "an electron lay in the stack's own empty states, wholly or in part"}}, "agreement_of_the_functionals": {"formation_energies_of_one_sign": "4 of 5"}, "run_times": ["r²SCAN relaxation in our DFT code, 20 runs (319 to 320 atoms): 85 to 757 s each on 16 vCPUs (AMD EPYC, AMD EPYC 9755, Intel Xeon).", "search of the defect's forms with the learned potential PET-MAD, 2 runs (319 atoms): 274 to 346 s each on 16 vCPUs (AMD EPYC).", "r²SCAN single point with a search for lower states in our DFT code, 6 runs (319 to 320 atoms): 108 to 601 s each on 32 vCPUs (AMD EPYC, Intel Xeon).", "r²SCAN rough single points on the proposed forms in our DFT code, 8 runs (319 atoms): 151 to 568 s each on 16 vCPUs (AMD EPYC 9755, Intel Xeon, Intel Xeon 6975P-C).", "r²SCAN relaxation in our DFT code, 14 runs (319 atoms): 203 to 1,548 s each on 32 vCPUs (AMD EPYC, AMD EPYC 9755, Intel Xeon).", "relaxations with a learned potential, and not DFT, 10 runs (319 atoms): 7 to 16 s each on one shared H100.", "HSE06 relaxation in our DFT code, 7 runs (319 to 320 atoms): 271 to 1,568 s each on 32 vCPUs (AMD EPYC, AMD EPYC 9755, Intel Xeon).", "HSE06 single point with a search for lower states in our DFT code (320 atoms): 49 s on one H200.", "HSE06 single point with a search for lower states in our DFT code, 12 runs (319 atoms): 47 to 70 s each on one H100.", "HISS single point with a search for lower states in our DFT code, 5 runs (319 atoms): 61 to 85 s each on one H100.", "HISS single point with a search for lower states in our DFT code (320 atoms): 75 s on one H200.", "TASK single point with a search for lower states in our DFT code, 5 runs (319 atoms): 15 to 26 s each on one H100.", "TASK single point with a search for lower states in our DFT code (320 atoms): 121 s on 32 vCPUs (AMD EPYC).", "HSE06 relaxation in our DFT code (640 atoms): 41 s on one H200.", "HSE06 relaxation in our DFT code, 5 runs (639 atoms): 43 to 116 s each on one H100."]}